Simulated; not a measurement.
{"step": "N2H4* → 2 NH2*", "covered_by": "(Cp)*, 2 in the cell, or 1.3 a nm²", "abbreviations": {"Cp": "cyclopentadienyl, C5H5"}, "face": "Rh(111)", "about": "Part of a network of reactions for the thermal atomic layer deposition of Rh on itself. The slab was cut from the crystal at rev-vdW-DF2's lattice (a = 3.811 Å), and is 6.6 Å thick, with its lowest 50% of atoms held. In rev-vdW-DF2's tests of this slab with Cl, CO and an adatom, a finer k-mesh than the energies' moved an energy of adsorption by up to 0.01 eV (0.6%), a wider cell (where the site was the same) by 0.04 eV (2.1%), and more held layers by 0.06 eV (3.0%), where the percentages are of those energies' mean size. The clean slab has no moment in rev-vdW-DF2, but r²SCAN+rVV10 has a magnetic state that is 3 meV an atom lower, which isn't used.", "method": "Plane-wave PAW DFT in our DFT code. rev-vdW-DF2 made the structures and vibrations, from starts that learned potentials proposed, and r²SCAN+rVV10, optB88-vdW and RPBE are single points on those structures. optB88-vdW is close kin to rev-vdW-DF2, so their agreement shows little. RPBE has no dispersion, so it binds large fragments too weakly, to the slab and to each other. A star marks what is adsorbed. Energies are electronic, with no zero-point energy unless they say so. PET-MAD ran with D3 dispersion. The slab is Rh100, with its lowest 50 atoms held, in a cell of 1.57 nm² by 22.5 Å, with a dipole correction. Its k-mesh is 2×2 shifted for structures and 3×3 for energies, which are extrapolated from a Gaussian smearing of 0.2 eV. Each energy had a search for lower electronic states. rev-vdW-DF2's also tested for a magnet, and the other methods have spin only where it found one. In a bond or a structure the slab's atoms are marked (s) and the layer's (l), and z is from the slab's highest atom under the layer alone. Atoms count as bonded within 1.22 times the sum of their covalent radii plus 0.1 Å, and hollows of different stacking aren't told apart. Wavenumbers are with the slab held still, so by the reduced mass the stretch of a bond to one of its atoms is too low, by up to about half where that atom is much the lighter. The layer is held still too, so the stretch of a heavy atom's bond to one of its light atoms can be several times too low. The layer's copies are spectators, and whatever the equation names is added to them. Every structure has that same count, which stay whole on the slab but are arranged anew, and its energy is taken against the layer alone, as its own search arranged it, which needn't be the lowest way. What is added can squeeze the spectators into the rest of a small cell, which can cost more than on a wide face at this coverage. Only a metal atom that is added, bare or in a complex, may bond to spectators, and not if one of its ligands is their like. Any other bond to one counts as another species, and so as another step. Whether such a layer would form, or last at a process's temperature, isn't tested here. Each reactant and product is at its lowest found, in a cell of its own with the whole layer.", "the_layer_alone_in_rev-vdW-DF2": {"copies_by_their_bonds": {"C to 1 Rh (×5)": 2}}, "search": "The learned potential PET-MAD began 18 scans and 40 guesses with the bonds half made, tried tops in 64 further arrangements of the spectators, and refined the lowest. DFT tried 3 of its lowest paths, and a lower one may exist. Moves between sites, of the spectators too, are taken to be faster than the step.", "known_errors": ["Against 15 barriers of small molecules on Ru, Rh, Ir and NiAl, derived from measurements (three are those of functionals that match molecular beams, one of them RPBE), the mean absolute error was 0.41 eV (46% of the mean size) in rev-vdW-DF2, 0.50 (55%) in r²SCAN+rVV10, 0.35 (39%) in optB88-vdW and 0.16 (18%) in RPBE. On average rev-vdW-DF2 put the 7 from the gas 0.56 eV (77%) too low, the 5 splittings on the surface 0.29 eV (31%) too low and the 3 recombinations 0.28 eV (22%) too high. In rev-vdW-DF2, 29 differences between them of over 0.2 eV (0.87 on average) were 58% off, and 86% had the right sign. So rev-vdW-DF2 missed our pass mark (0.2 eV and 25%, with differences under 50% off and 85% right in sign). RPBE met it. Trends between faces are barely tested. No measured case had a halogen, a precursor or a large ligand, or was on Mo or a silicide.", "That check is of clean faces. Among spectators only two values were checked, water's binding among O on Ru and CO's barrier to burning among O on Rh (with 0.44 of a layer, against the measured 0.5), and the mean absolute error was 0.18 eV (20% of the mean size) in rev-vdW-DF2, 0.33 (37%) in r²SCAN+rVV10, 0.18 (21%) in optB88-vdW and 0.27 (30%) in RPBE. These are too few for a pass.", "A lower arrangement may exist. A fragment that is no step's reactant has seldom had such a start.", "Of 161 random states and tops on covered faces, a search twice as long from another seed found one lower by over 0.1 eV for 29 (18%), by 1.12 eV at most, and only a higher one for 25. It found one for 1 of the 2 that had none.", "In 14 random cases with no spin in the narrower cells, VASP's r²SCAN+rVV10 gave the saddles' heights over their two ends within 0.008 eV of this program's on average (1.0% of their mean size), and 0.04 eV at worst."], "outcome": "The top is a saddle that was converged on DFT's forces, with a negative curvature along its mode. DFT relaxations from its two sides gave the structures before and after it. Those could stop at 0.05 eV/Å, so either may be a shelf and no true minimum.", "top_above_the_reactants_eV": {"covered": {"rev-vdW-DF2": 0.33, "r²SCAN+rVV10": 0.42, "optB88-vdW": 0.27, "RPBE": 0.29, "range": "0.15 eV, 46% of their mean size (0.15 eV without RPBE)"}, "clean": {"rev-vdW-DF2": 0.39, "r²SCAN+rVV10": 0.49, "optB88-vdW": 0.33, "RPBE": 0.33}}, "top_above_the_free_molecule_eV": {"covered": {"rev-vdW-DF2": -0.96, "r²SCAN+rVV10": -1.06, "optB88-vdW": -0.99, "RPBE": -0.03, "range": "1.03 eV, 136% of their mean size (0.10 eV without RPBE)", "signs": "too near zero to tell"}, "clean": {"rev-vdW-DF2": -1.17, "r²SCAN+rVV10": -1.28, "optB88-vdW": -1.19, "RPBE": -0.27}}, "top_above_the_products_eV": {"covered": {"rev-vdW-DF2": 1.72, "r²SCAN+rVV10": 1.96, "optB88-vdW": 1.7, "RPBE": 1.59, "range": "0.37 eV, 21% of their mean size (0.26 eV without RPBE)"}, "clean": {"rev-vdW-DF2": 1.69, "r²SCAN+rVV10": 1.92, "optB88-vdW": 1.66, "RPBE": 1.59}}, "reaction_energy_eV": {"covered": {"rev-vdW-DF2": -1.39, "r²SCAN+rVV10": -1.54, "optB88-vdW": -1.43, "RPBE": -1.3, "range": "0.24 eV, 17% of their mean size (0.15 eV without RPBE)", "signs": "agree"}, "clean": {"rev-vdW-DF2": -1.3, "r²SCAN+rVV10": -1.44, "optB88-vdW": -1.33, "RPBE": -1.26}}, "rise_of_the_top_from_the_clean_face_eV": {"rev-vdW-DF2": 0.21, "r²SCAN+rVV10": 0.22, "optB88-vdW": 0.21, "RPBE": 0.24, "range": "0.03 eV, 14% of their mean size (0.01 eV without RPBE)", "signs": "agree"}, "rates": {"about": "By transition-state theory, at kT/h over the highest in free energy of the top and the two sides, with no tunnelling, diffusion or count of equivalent paths. Where two fragments meet, a constant is per site, and is to be multiplied by both coverages. The adsorbate's atoms vibrate harmonically on a rigid slab, with imaginary modes and those under 50 cm⁻¹ raised to that, which understates the entropy of what is loosely bound. They leave out the layer's own vibrations and the entropy of its arrangements.", "°C": [200, 300, 400], "forward": {"rev-vdW-DF2_zero_point_change_to_the_top_eV": -0.11, "rev-vdW-DF2_prefactor_over_the_top_at_300_°C_per_s": "7.4e+12", "log10_rate_constant_per_s": {"rev-vdW-DF2": [10.5, 10.9, 11.3], "r²SCAN+rVV10": [9.4, 10.1, 10.6], "optB88-vdW": [11.0, 11.4, 11.7], "RPBE": [10.8, 11.3, 11.6], "range": [1.6, 1.3, 1.1], "range_without_RPBE": [1.6, 1.3, 1.1]}}, "backward": {"rev-vdW-DF2_zero_point_change_to_the_top_eV": -0.02, "rev-vdW-DF2_prefactor_over_the_top_at_300_°C_per_s": "1.3e+13", "log10_rate_constant_per_s": {"rev-vdW-DF2": [-5.0, -1.8, 0.4], "r²SCAN+rVV10": [-7.6, -3.9, -1.4], "optB88-vdW": [-4.8, -1.6, 0.6], "RPBE": [-3.7, -0.7, 1.4], "range": [3.9, 3.2, 2.8], "range_without_RPBE": [2.8, 2.3, 2.0]}}, "from_the_gas": {"about": "Of an ideal gas that is trapped at every collision, and then either leaves or takes this step, on 15 sites a nm². It assumes a free way to where the path begins, which may be a ready hole in the layer, so the real chance may be orders of magnitude lower.", "collisions_per_site_and_s_at_10_Pa": [14000.0, 13000.0, 12000.0], "log10_chance_per_collision_if_the_way_in_is_free": {"rev-vdW-DF2": [0.0, 0.0, 0.0], "r²SCAN+rVV10": [0.0, 0.0, 0.0], "optB88-vdW": [0.0, 0.0, 0.0], "RPBE": [-3.6, -3.6, -3.6], "range": [3.6, 3.6, 3.6], "range_without_RPBE": [0.0, 0.0, 0.0]}}}, "in_rev-vdW-DF2": {"apart": {"N2H4*": "N to 1 Rh (×2)", "NH2*": "N to 2 Rh"}, "along_the_path": {"before": {"eV_against_the_top_on_the_structures_mesh": -0.33, "parting_N1–N4_Å": 1.48, "bonded": "N to 1 Rh (×2)"}, "top": {"eV_against_the_top_on_the_structures_mesh": 0.0, "parting_N1–N4_Å": 1.97, "bonded": "N to 1 Rh (×2)"}, "after": {"eV_against_the_top_on_the_structures_mesh": -1.52, "parting_N1–N4_Å": 5.27, "bonded": "N to 2 Rh (×2)"}}, "at_the_top": {"bonds_to_the_slab_Å": {"N1–Rh(s)": [1.98], "N4–Rh(s)": [1.98]}, "own_bonds_Å": {"N1–H2": 1.03, "N1–H3": 1.03, "N4–H5": 1.03, "N4–H6": 1.03}, "bader_charge_e": -0.09, "bader_charges_e": {"N1": -0.78, "H2": 0.37, "H3": 0.36, "N4": -0.78, "H5": 0.37, "H6": 0.37}, "work_function_eV": {"the_layer_alone": 4.38, "with_it": 3.8}, "wavenumbers_cm-1": "279i 118 139 217 452 462 546 586 751 755 782 819 1416 1436 3301 3306 3428 3430", "to_the_nearest_spectators_Å": ["H3–H(l) 3.21", "H3–H(l) 3.45"], "structure_Å": "N1 0.00 0.00 1.91; H2 -0.63 -0.61 2.45; H3 0.83 0.25 2.45; N4 -0.98 1.70 1.91; H5 -1.82 1.46 2.45; H6 -0.36 2.31 2.45; Rh(s) 0.17 -0.30 -0.04; Rh(s) -1.15 2.00 -0.04; H(l) 3.10 -2.02 2.44; H(l) 3.90 1.84 2.50"}}, "notes": ["Some of the clean face's values are from a cell of another width."], "doubts": ["The barrier to getting through the layer from the gas has no estimate here, and may be what limits this step."], "run_times": ["a search for a fragment's layers with the learned potential PET-MAD (160 atoms): 1,438 s on 16 vCPUs (AMD EPYC).", "anneals by molecular dynamics, and relaxations with a learned potential, and not DFT (120 atoms): 133 s on one shared H100.", "relaxations with a learned potential, and not DFT (120 atoms): 1 s on one shared H100.", "rev-vdW-DF2 relaxation of a slab in our DFT code, 4 runs (120 atoms): 124 to 197 s each on 16 vCPUs (AMD EPYC).", "rev-vdW-DF2 single point on a slab in our DFT code, with a search for lower electronic states, 4 runs (120 to 126 atoms): 63 to 3,073 s each on 16 vCPUs (AMD EPYC, Intel Xeon).", "a search for a fragment's poses with the learned potential PET-MAD (106 atoms): 312 s on 16 vCPUs (AMD EPYC).", "a search for a step's saddles with the learned potential PET-MAD, 2 runs (106 to 126 atoms): 3,359 to 4,104 s each on 16 vCPUs (Intel Xeon).", "a search for a fragment's poses among spectators with the learned potential PET-MAD (126 atoms): 333 s on 16 vCPUs (AMD EPYC).", "rev-vdW-DF2 search for a saddle and its ends in our DFT code, with the learned potential PET-MAD choosing the steps (126 atoms): 1,978 s on 16 vCPUs (AMD EPYC).", "r²SCAN+rVV10 single point on a slab in our DFT code, with a search for lower electronic states, 2 runs (120 to 126 atoms): 314 to 813 s each on 16 vCPUs (AMD EPYC, Intel Xeon).", "optB88-vdW single point on a slab in our DFT code, with a search for lower electronic states, 2 runs (120 to 126 atoms): 92 to 145 s each on 16 vCPUs (AMD EPYC).", "RPBE single point on a slab in our DFT code, with a search for lower electronic states, 2 runs (120 to 126 atoms): 152 to 154 s each on 16 vCPUs (Intel Xeon).", "rev-vdW-DF2 force constants of an adsorbate by finite differences in our DFT code (126 atoms): 1,521 s on 16 vCPUs (Intel Xeon)."]}